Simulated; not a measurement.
{"formula": "Ti3Ni4In", "space_group": "P4/mmm", "property": "relaxed structure and formation energy", "method": {"name": "r²SCAN", "program": "dft", "known_error": "On alloys and other crystals with few anions or none in our tests, it missed measured formation enthalpies by 0.05 eV per atom and volumes by 1.5% on average. Its competing phases and elements may have used any of our builds. Put on one zero, their energies agreed within 0.13 meV per atom in nine of ten, but about one magnetic run in fifty ended in another state."}, "notes": ["A learned potential took the relaxation's first steps, and DFT finished it. No distortion of lower symmetry was looked for, except any that an order of spins or orbitals brings, so the crystal may be unstable against one.", "The hull is built from a list of measured and predicted phases of these elements, in the same method. Most of those were relaxed by a learned potential and then loosely by DFT, which in a few left the potential's cell as it was.", "In our tests the cohesive energies of 22 transition metals missed by 0.4 eV per atom on average, and a compound carries its elements' errors in proportion.", "The states at the Fermi level are averaged over about 0.1 eV.", "A label such as Ti1 counts that element's sites, in the structure's order.", "The formation energy is relative to ω-Ti (lower in r²SCAN than its usual form), ferromagnetic fcc Ni and tetragonal In.", "Our list of phases has no other structure of this formula, so none was compared."], "structure": {"cell": {"a": 4.263, "c": 6.068}, "sites": [["Ti", "1a", 0, 0, 0], ["Ti", "1b", 0, 0, 0.5], ["Ti", "1c", 0.5, 0.5, 0], ["Ni", "4i", 0, 0.5, 0.2235], ["In", "1d", 0.5, 0.5, 0.5]], "relaxed_in": "r²SCAN", "before_relaxation": {"source": "a calculated one from the Alexandria database", "space_group": "P4/mmm", "cell": {"a": 4.335, "c": 6.016}, "sites": [["Ti", "1a", 0, 0, 0], ["Ti", "1b", 0, 0, 0.5], ["Ti", "1c", 0.5, 0.5, 0], ["Ni", "4i", 0, 0.5, 0.2233], ["In", "1d", 0.5, 0.5, 0.5]]}}, "values": {"formation_energy_eV_per_atom": -0.349, "energy_above_hull_meV_per_atom": 94, "cohesive_energy_eV_per_atom": 4.73, "band_gap_eV": 0.0, "states_at_fermi_level_per_eV_per_atom": 0.94, "unenhanced_sommerfeld_coefficient_mJ_per_K2_per_mol_of_atoms": 2.21, "density_g_per_cm3": 7.43, "volume_Å3_per_atom": 13.78, "magnetic_order": "none", "dimensions_of_bonding": 3, "is_polar": false, "nearest_neighbours_Å": {"Ti–Ni": 2.53, "Ni–In": 2.71}, "neighbours": {"Ti1": "8 Ni at 2.53 Å and 6 Ti (4 at 3.01 and 2 at 3.03 Å)", "Ti2": "8 Ni at 2.71 Å, 4 In at 3.01 Å and 2 Ti at 3.03 Å", "Ti3": "8 Ni at 2.53 Å, 4 Ti at 3.01 Å and 2 In at 3.03 Å", "Ni": "6 Ti (4 at 2.53 and 2 at 2.71 Å), 2 In at 2.71 Å and 5 Ni (1 at 2.71 and 4 at 3.01 Å)", "In": "8 Ni at 2.71 Å and 6 Ti (4 at 3.01 and 2 at 3.03 Å)"}, "lowest_mixture_of_other_formulas": [{"formula": "Ti2Ni2In", "space_group": "P4_2/mnm", "share_of_atoms": 0.625, "formation_energy_eV_per_atom": -0.444, "structure_is_from": "the Materials Project"}, {"formula": "TiNi3", "space_group": "P6_3/mmc", "share_of_atoms": 0.25, "formation_energy_eV_per_atom": -0.465, "structure_is_from": "the Materials Project"}, {"formula": "TiNi", "space_group": "Cmcm", "share_of_atoms": 0.125, "formation_energy_eV_per_atom": -0.4, "structure_is_from": "the Materials Project"}], "energy_above_that_mixture_meV_per_atom": 94}, "notes_on_the_results": {"notes": ["No lower state came from starting with parallel or opposed spins."]}, "run_times": {"relaxation_and_ground_state": ["The learned potential PET-OMat, first guess at the structure, which DFT may not use (8 atoms): 7 s on 4 vCPUs (Intel Xeon).", "r²SCAN single point, 18 runs: from 8 s (8 atoms, 512 k-points, light settings) to 38 s (16 atoms, 196 k-points, spin-polarised, light settings) on 4 vCPUs (Intel Xeon), summing to 6.1 min.", "r²SCAN single point, 2 runs (16 atoms, spin-polarised, light settings): 23 s (256 k-points) and 28 s (250 k-points) on 16 vCPUs (Intel Xeon).", "r²SCAN relaxation (8 atoms, 360 k-points, 5 steps): 15 s on 4 vCPUs (Intel Xeon).", "r²SCAN single point with band energies (8 atoms, 392 k-points, bands at 193 k-points): 13 s on 4 vCPUs (Intel Xeon).", "Together these used 40 vCPU-minutes."]}}